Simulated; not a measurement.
{"formula": "Cu3MgScSe4", "space_group": "P-43m", "property": "effective masses", "method": {"name": "r²SCAN without spin–orbit coupling or phonons, as the bare bands' conductivity masses, averaged over each edge's carriers at 300 K", "program": "The DFT code and BoltzTraP2 26.3.1", "known_error": "In our tests against HSE06 with spin–orbit coupling, r²SCAN's mean masses were 8% off for the electrons of 12 semiconductors and 13% off for the holes of nine, which were mostly too light."}, "notes": ["The distance to the next band is the least at one k-point, among the states within 0.1 eV of the edge.", "A density-of-states mass gives the effective density of states at 300 K, and can lie under the conductivity mass where a band isn't parabolic.", "The remaining notes are on the crystal's structure and ground state.", "r²SCAN puts Cu's and Ag's filled d levels too high, so such a compound's gap is typically 0.6 to 1.1 eV too narrow, and can close."], "structure": {"cell": {"a": 5.816}, "sites": [["Cu", "3c", 0, 0.5, 0.5], ["Mg", "1a", 0, 0, 0], ["Sc", "1b", 0.5, 0.5, 0.5], ["Se", "4e", 0.252, 0.252, 0.252]], "relaxed_in": "r²SCAN", "starting_structure": "a calculated one from the Alexandria database"}, "values": {"electron_mass_mₑ": 0.34, "electron_density_of_states_mass_mₑ": 0.3, "effective_density_of_conduction_states_at_300_K_per_cm3": 4.2e+18, "conduction_bottom_at": "Γ", "distance_to_the_next_conduction_band_eV": 0.39, "hole_mass_mₑ": 1.2, "hole_density_of_states_mass_mₑ": 3.1, "effective_density_of_valence_states_at_300_K_per_cm3": 1.3e+20, "valence_top_at": "Γ", "distance_to_the_next_valence_band_eV": 0.0}, "ground_state": {"method": "r²SCAN", "program": "dft", "energy_above_hull_meV_per_atom": 96, "magnetic_order": "none"}, "notes_on_the_results": {"notes": ["Three bands meet at the valence top, to within 5 meV."]}, "run_times": {"this_property": ["r²SCAN single point with band energies, 3 runs (9 atoms, 54 k-points): from 15 s (bands at 19 k-points) to 29 s (bands at 91 k-points) on 4 vCPUs (AMD EPYC), summing to 66 s.", "r²SCAN single point with band energies, 3 runs (9 atoms, 54 k-points): from 15 s (bands at 146 k-points) to 24 s (bands at 320 k-points) on 16 vCPUs (AMD EPYC), summing to 55 s.", "BoltzTraP2, band interpolation and Boltzmann transport (9 atoms, 7 bands, 310 irreducible k-points): 9 s on 4 vCPUs (AMD EPYC).", "Together these used 20 vCPU-minutes."]}}